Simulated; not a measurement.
{"formula": "K2PbZrS4", "space_group": "P2/m", "property": "electric field gradients and quadrupole couplings", "method": {"name": "r²SCAN+rVV10", "program": "dft", "known_error": "In our tests on 74 crystals, 83 quadrupole couplings of various elements lay typically 10% from the measured ones, and within 25% four times in five, though small ones can be far off."}, "notes": ["The gradients are for atoms at rest. Vzz is the tensor's principal value of largest size. A coupling is the size of eQVzz/h, for the isotope's tabulated quadrupole moment Q (Stone, IAEA, INDC(NDS)-0833, 2021). A site's number counts its element's sites in the structure's order.", "Spin–orbit coupling is left out, which can move the gradients at and beside Pb. In our tests it moved some heavy elements' by next to nothing, and Bi's in Bi₂Se₃ by over half.", "We haven't compared a gradient at Pb with measurement, so the known error doesn't cover it."], "caution": "Some of these results are doubtful; see the notes after them.", "structure": {"cell": {"a": 7.171, "b": 3.955, "c": 7.509, "beta": 106.9}, "sites": [["K", "1a", 0, 0, 0], ["K", "1e", 0.5, 0.5, 0], ["Pb", "1f", 0, 0.5, 0.5], ["Zr", "1g", 0.5, 0, 0.5], ["S", "2m", 0.2724, 0, 0.7068], ["S", "2n", 0.2933, 0.5, 0.302]], "relaxed_in": "r²SCAN+rVV10", "starting_structure": "a calculated one from the Alexandria database"}, "values": {"sites": {"K1": {"Vzz_1e21_V_per_m2": -1.27, "asymmetry": 0.98, "isotope": "39K", "quadrupole_coupling_size_MHz": 1.86, "highest_NQR_line_MHz": 1.07}, "K2": {"Vzz_1e21_V_per_m2": -2.23, "asymmetry": 0.29, "Vzz_axis": "at 46° to its shortest bond (to S)", "isotope": "39K", "quadrupole_coupling_size_MHz": 3.26, "highest_NQR_line_MHz": 1.65}, "Pb": {"Vzz_1e21_V_per_m2": 6.93, "asymmetry": 0.45}, "Zr": {"Vzz_1e21_V_per_m2": -8.04, "asymmetry": 0.36, "isotope": "91Zr", "quadrupole_coupling_size_MHz": 34.2, "highest_NQR_line_MHz": 10.0}, "S1": {"Vzz_1e21_V_per_m2": 1.96, "asymmetry": 0.58, "isotope": "33S", "quadrupole_coupling_size_MHz": 3.29, "highest_NQR_line_MHz": 1.73}, "S2": {"Vzz_1e21_V_per_m2": -1.92, "asymmetry": 0.37, "isotope": "33S", "quadrupole_coupling_size_MHz": 3.22, "highest_NQR_line_MHz": 1.65}}}, "ground_state": {"method": "r²SCAN+rVV10", "program": "dft", "energy_above_hull_meV_per_atom": 7, "magnetic_order": "none"}, "notes_on_the_results": {"notes": ["Where the asymmetry is near 1, Vzz's sign and axis say little.", "The remaining notes are on the crystal's structure and ground state.", "Spin–orbit coupling narrows the gap in r²SCAN+rVV10 little, if at all. In our tests on such compounds of Pb, Bi or Po, that gap was typically 20 to 30% narrower than HSE06's, which may itself be too wide."]}, "run_times": {"this_property": ["r²SCAN+rVV10 single point with electric field gradients (8 atoms, 200 k-points): 14 s on 4 vCPUs (Intel Xeon)."]}}